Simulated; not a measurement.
{"formula": "BiFe2I8", "space_group": "Cm", "property": "altermagnetism and spin splitting", "method": {"name": "r²SCAN+U+rVV10 (U = 2.5 eV on Fe)", "program": "dft", "known_error": "Its classing of a given order agreed with a second analysis for all 137 antiferromagnets in our tests, so it is as sure as the calculated order and structure."}, "notes": ["The values leave out spin–orbit coupling.", "The remaining notes are on the crystal's structure and ground state.", "In our tests on five chlorides and bromides, the gap in r²SCAN with a U was up to 1.5 eV too narrow.", "With spin–orbit coupling a gap in r²SCAN+U+rVV10 is usually too narrow, so it needn't be nearer the real one than the gap without.", "r²SCAN+U+rVV10 can choose the wrong magnetic order, or give one to a crystal that really has none.", "With a U, an order of the d orbitals can distort a crystal far more than it really does."], "caution": "The crystal's structure or ground state is in some doubt; see the notes after the results.", "structure": {"cell": {"a": 14.969, "b": 8.525, "c": 7.004, "beta": 92.92}, "sites": [["Bi", "2a", 0, 0, 0], ["Fe", "2a", 0.1764, 0, 0.6259], ["Fe", "2a", 0.8183, 0, 0.3905], ["I", "2a", 0.1728, 0, 0.2441], ["I", "2a", 0.3384, 0, 0.7568], ["I", "2a", 0.6579, 0, 0.2688], ["I", "2a", 0.8129, 0, 0.7578], ["I", "4b", 0.0783, 0.2448, 0.7507], ["I", "4b", 0.4045, 0.2578, 0.269]], "relaxed_in": "r²SCAN+U+rVV10 (U = 2.5 eV on Fe)", "starting_structure": "a calculated one from the Alexandria database"}, "values": {"is_altermagnet": false, "largest_spin_moment_within_a_sphere_μB": 3.8}, "ground_state": {"method": "r²SCAN+U+rVV10", "program": "dft", "energy_above_hull_meV_per_atom": 84, "magnetic_order": "antiferromagnetic"}, "notes_on_the_results": {"notes": ["In the calculated order, spins are opposed in all of the Fe1–Fe2 pairs at 5.07 Å and in none at 5.53 Å. An element's sites are numbered as they come in the structure. The real crystal's pattern can be another.", "It isn't an altermagnet, since a translation takes one spin's atoms to the other's, which makes the two spins' bands the same at every k-point. None of the orders that were searched is one.", "The remaining notes are on the crystal's structure and ground state.", "The crystal's relaxation began in space group C2/m with 11 atoms in the primitive cell, and didn't keep that symmetry.", "The ground state's band edges weren't searched for again with spin–orbit coupling, so its gap with that may be too wide."]}}